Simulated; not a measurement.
{"formula": "CsTeSe3", "space_group": "P2_1/c", "property": "point defect", "of": {"defect": "F on Se's site", "site": ["Se", "4e", 0.1151, 0.5975, 0.4678]}, "method": {"name": "r²SCAN+rVV10 supercell at one k-point, searched from several starting structures in PBEsol, corrected for its size, and set against HSE06's band edges", "program": "VASP 6.6.1, with our DFT code for the band edges and the permittivity, and pydefect 0.10.1 for the correction", "known_error": "Twenty donors' levels were 0.15 eV from measured ones on average, but the seven deeper than 0.1 eV were 0.4 off and the worst 1.4, and localised holes were up to 0.8 eV too deep; formation energies were 0.5 eV off for Schottky and Frenkel pairs, nearly all in halides, and a like calculation of neutral oxygen vacancies was 0.8 eV off."}, "notes": ["Charges from +1 to −1 were calculated, in a supercell of 60 atoms whose images lie 10.1 Å apart. There, at one mean-value k-point, away from Γ, VASP relaxed 14 defect structures with PBEsol, and then, with r²SCAN+rVV10, the best at each charge that the defect held. A relaxation stops, often at its first step in the second functional, once it is predicted to gain under 4 meV more in the first or 8 meV in the second, and that gain is counted. One that runs out of steps may have up to 50 meV left. The size correction (after Kumagai and Oba) uses a static permittivity of 8 to 23 by axis. Of three sites it is on the one that is lowest at a charge of +1, by 0.22 and 0.58 eV in PBEsol. Its other charges were started only there, and on another site its levels may differ.", "F₂ is taken as no richer than at 1000 K and 1 bar, and all else is at 0 K.", "Only the nearest neighbours are listed, so longer bonds may be left out.", "The remaining notes are on the crystal's structure and ground state.", "Without spin–orbit coupling, a narrow gap in r²SCAN+rVV10 of a compound of Sb, Te, Hg or Tl can be too wide as well as too narrow."], "caution": "Some of these results are doubtful; see the notes after them.", "values": {"host_band_gap_eV": 1.3, "stable_charges": [0, -1], "further_charges_may_be_stable": true, "transition_levels": [{"charges": "0/-1", "above_valence_band_eV": 0.56, "below_conduction_band_eV": 0.75, "kind": "hole localised at the defect"}], "formation_energy_with_fermi_level_at_valence_band_top_eV": {"+1": 1.19, "0": 1.04, "-1": 1.59}, "formation_energy_with_fermi_level_in_mid_gap_eV": 0.94, "growth_for_these_energies": {"favours_the_defect": "most", "chemical_potentials_from_elements_at_0_K_eV": {"F": -3.17, "Se": -0.06}, "in_equilibrium_with": ["elemental Te", "solid Cs₂TeF₆ from our own calculations"]}, "unpaired_electrons": {"0": 1, "-1": 0}, "capture_of_a_carrier": {"charge_before": 0, "captures": "electron", "zero_phonon_line_eV": 0.75, "relaxation_energy_eV": 0.13, "mean_phonon_energy_meV": null, "huang_rhys_factor": null, "classical_barrier_to_nonradiative_capture_eV": null, "emission_peak_if_radiative_eV": 0.62, "emission_width_at_300_K_eV": 0.19}}, "structure": {"cell": {"a": 7.44, "b": 6.756, "c": 13.426, "beta": 95.66}, "sites": [["Cs", "4e", 0.1384, 0.1104, 0.3568], ["Te", "4e", 0.3762, 0.5663, 0.6246], ["Se", "4e", 0.1151, 0.5975, 0.4678], ["Se", "4e", 0.3469, 0.0059, 0.7095], ["Se", "4e", 0.4528, 0.1982, 0.5798]], "relaxed_in": "r²SCAN+rVV10", "starting_structure": "a calculated one from the Materials Project"}, "ground_state": {"method": "r²SCAN+rVV10", "program": "our DFT code", "energy_above_hull_meV_per_atom": 0, "magnetic_order": "none"}, "notes_on_the_results": {"notes": ["Aligned by the mean electrostatic potential, HSE06's valence-band top lies 0.18 eV below r²SCAN+rVV10's, and its conduction-band bottom 0.24 eV above r²SCAN+rVV10's, whose gap is 0.89 eV with the supercell's settings. These values leave out spin–orbit coupling, which narrows the ground state's gap by 0.02 eV. Unless it is said below, a deep level stays put while those edges move, so its depth changes by that edge's shift.", "At the level (0/−1) the hole is localised on a single Se (one with 3 Cs, 1 Se and 1 Te neighbours). Its energy is taken from the orbital that it empties, in the distorted cell with that orbital filled, since r²SCAN would spread it out, and moves with the valence-band top from r²SCAN to HSE06. It isn't known whether the defect can turn positive, since no starting structure put a second hole into the first one's distortion.", "At a charge of −1, it has 1 Te at 2.25 Å, where Se had 1 Se at 2.39 Å and 1 Te at 2.73 Å (of which 1 Se is now 3.59 Å away), and lies 1.1 Å off the site. At a charge of 0 the defect has the localised hole. 51% of its orbital is on one Se, with 19% on one Te and 9% on another Se nearby. The first Se's bond to Te, of 2.60 Å, shortens by 0.09 Å, its bond to Se, of 2.67 Å, lengthens by 0.80 Å, and its 3 bonds to Cs, of 3.70 Å, shorten by 0.03 Å. The Se moves 0.46 Å relative to those neighbours. A bond breaks between two Se, which part from 2.67 to 3.48 Å.", "At a charge of +1 it or the atoms near it can rearrange, but the best such structure that was found misses being stable by 0.15 eV where it comes nearest: it has 1 Te at 2.25 Å, where Se had 1 Se at 2.39 Å and 1 Te at 2.73 Å (of which 1 Se is now 3.10 Å away), and lies 0.8 Å off the site, and one Se atom has moved 1.1 Å away from the defect's site.", "At a charge of 0 the defect can capture an electron from the conduction-band bottom, which frees 0.75 eV. The atoms then move, by 11.0 amu^½ Å in mass-weighted distance, and give 0.13 eV to phonons, so the emission peaks at 0.62 eV. Of that relaxation, 0.10 eV is the correction for the cell's size, mostly for the ions' polarisation beyond it. The motion and its forces are only those within the cell. They relax too little within the cell for the phonons' energy to be told from noise, but by a classical estimate the band is 0.19 eV wide at half its height at 300 K. As it came, that energy is 35 meV, for a Huang–Rhys factor of 3.6, which is only for information. The two states' parabolas cross 0.77 eV up, which is the classical barrier to capture without light. Any error in HSE06's gap passes into these energies. With so little relaxation the barrier can't be told from noise either. In our tests in GaN, this method's emission peaks were 0.15 to 0.9 eV too low."]}, "run_times": {"this_property": ["Our DFT code, r²SCAN single point (20 atoms, 18 k-points): 13 s on 4 vCPUs (Intel Xeon 6975P-C).", "Our DFT code, r²SCAN single point (20 atoms, 60 k-points): 12 s on 16 vCPUs (AMD EPYC).", "Our DFT code, r²SCAN single point with band energies, 4 runs (20 atoms): from 16 s (18 k-points, bands at 10 k-points) to 97 s (18 k-points, bands at 26 k-points) on 4 vCPUs, summing to 4.0 min.", "Our DFT code, HSE06 single point with band energies (20 atoms, 24 k-points, bands at 3 k-points): 6.1 min on 32 vCPUs (Intel Xeon).", "Our DFT code, r²SCAN DFPT Γ-point phonons, permittivity and Born charges with their ground state (20 atoms, 36 k-points, further k-points of its own for the field's response): 4.0 min on 16 vCPUs (AMD EPYC).", "pydefect, finite-size charge corrections, 33 runs: 2 to 6 s each on 4 vCPUs (AMD EPYC), summing to 1.9 min.", "Its runs, timed or not, include those on the perfect crystal, and any on an element, but not those behind its hull of competing phases."]}}